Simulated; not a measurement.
{"formula": "CoCr2SeS3", "space_group": "Imm2", "property": "lattice thermal conductivity", "of": {"temperature_K": 300}, "method": {"name": "the phonons' Boltzmann equation with three-phonon, four-phonon and isotope scattering but none by spins, and wave-like tunnelling between branches, on forces from r²SCAN", "program": "The DFT code, phono3py 4.13 and FourPhonon 1.3, with our own scripts for the force constants", "known_error": "In our test of r²SCAN near 300 K on 44 crystals that are bonded in three dimensions, it lay typically 13% above single crystals' measured values and 50% above polycrystals', and one in ten was off by a factor of 2. None of those was a metal or a magnet, or held hydrogen."}, "notes": ["Se and S are ordered here on sites with like surroundings, over which a real sample may mix them at random. The conductivity is the ordered model's. Scattering by disorder is left out, so the disordered alloy's may be several times lower, above all where it mixes unlike masses.", "The conductivity is a mean over directions, for the perfect lattice as it is at 0 K, whether or not that survives to this temperature.", "The force constants were fitted to the forces in 100 randomly displaced supercells, with Born charges found by perturbation theory with PBEsol+U, on the crystal as relaxed in that, with a U of 3.32 eV on Co and 2.8 eV on Cr.", "The forces are those of the ferrimagnetic state that was calculated, at 0 K. Heat that the spins carry is left out, and so is their scattering of phonons. That scattering would lower the lattice's part, above all where the spins are disordered. In our test at 300 K, MnF₂, MnO and MnTe, and NiO and Fe₂O₃ with a U, came out at 0.7 to 1.4 times their measured conductivities, but Cr₂O₃ at 3.4 times.", "The strongest bonds set the cubic forces' share, which says little of a loosely held atom.", "The carriers' medians are weighted by the heat that each mode carries, and that of the free path needn't be the product of the other two. These medians follow whichever modes still carry the heat, so more scattering can raise them.", "Branches are counted from the lowest at each wavevector.", "The phonons' mesh has 490 wavevectors, and a listed mode's share of the heat is that of all its equivalent wavevectors together. The modes nearest Γ also stand for the longer waves that the mesh misses, so their shares, and those of the lowest frequencies, depend on the mesh.", "Tunnelling between branches is in the conductivity, and is left out of the shares of the heat and of the medians.", "The grains' walls are taken to scatter every phonon. The values by axis within one grain include tunnelling.", "An element's sites are numbered in the order in which the structure lists them.", "The heat capacity and the diffusivity too are the vibrations' alone.", "Wavevectors q are in the reciprocal axes of the conventional cell.", "The remaining notes are on the crystal's structure and ground state.", "r²SCAN's large moments can open a gap in a chalcogenide or pnictide of Fe, Co or Ni that is really a metal, as FeSe is, though a real gap may also be over twice as wide.", "r²SCAN can choose the wrong magnetic order, or give one to a crystal that really has none."], "structure": {"cell": {"a": 7.107, "b": 7.095, "c": 10.038}, "sites": [["Co", "2a", 0, 0, 0], ["Co", "2b", 0, 0.5, 0.2715], ["Cr", "4c", 0.2491, 0, 0.3965], ["Cr", "4d", 0, 0.2427, 0.6426], ["Se", "4c", 0.2608, 0, 0.147], ["S", "4c", 0.2363, 0, 0.6369], ["S", "4d", 0, 0.2312, 0.4031], ["S", "4d", 0, 0.271, 0.8814]], "relaxed_in": "r²SCAN", "starting_structure": "a calculated one from the Alexandria database"}, "values": {"conductivity_W_per_m_K": 17, "conductivity_by_axis_W_per_m_K": {"a": 18, "b": 18, "c": 16}, "isotopically_pure_conductivity_W_per_m_K": 18, "conductivity_in_100_nm_grains_W_per_m_K": 6.8, "conductivity_by_axis_within_one_100_nm_grain_W_per_m_K": {"a": 7.1, "b": 7.1, "c": 6.1}, "frequency_below_which_heat_is_carried_in_100_nm_grains_cm-1": {"50%": 79, "90%": 163}, "percent_of_heat_by_the_lowest_three_branches_in_100_nm_grains": 75, "lattice_thermal_diffusivity_mm2_per_s": 8.4, "isochoric_heat_capacity_MJ_per_m3_K": 2.05, "heat_carriers": {"median_free_path_nm": 170, "median_speed_km_per_s": 3.1, "median_lifetime_ps": 46, "percent_of_heat_capacity_that_carries_half_the_heat": 0.66}, "frequency_below_which_heat_is_carried_cm-1": {"50%": 55, "90%": 107}, "percent_of_heat_by_frequency_cm-1": {"0 to 40": 34, "40 to 60": 22, "60 to 80": 18, "80 to 100": 13, "100 to 120": 5, "120 to 140": 2, "140 to 160": 2, "over 160": 4}, "percent_of_heat_by_branch": {"1": 25, "2": 39, "3": 26, "4": 2, "5": 1, "6": 1, "7 to 42": 7}, "modes_that_carry_the_most_heat": [{"branch": 2, "at": "q = (1/7, 1/7, 1/5)", "equivalent_wavevectors": 8, "frequency_cm-1": 39, "speed_km_per_s": 3.3, "lifetime_ps": 130, "percent_of_heat": 3.2}, {"branch": 2, "at": "q = (0, 0, 1/5)", "equivalent_wavevectors": 2, "frequency_cm-1": 22, "speed_km_per_s": 3.3, "lifetime_ps": 360, "percent_of_heat": 2.9}, {"branch": 2, "at": "q = (1/7, 0, 0)", "equivalent_wavevectors": 2, "frequency_cm-1": 23, "speed_km_per_s": 3.4, "lifetime_ps": 330, "percent_of_heat": 2.8}, {"branch": 3, "at": "q = (0, 1/7, 0)", "equivalent_wavevectors": 2, "frequency_cm-1": 39, "speed_km_per_s": 5.7, "lifetime_ps": 120, "percent_of_heat": 2.8}, {"branch": 3, "at": "q = (1/7, 0, 0)", "equivalent_wavevectors": 2, "frequency_cm-1": 38, "speed_km_per_s": 5.6, "lifetime_ps": 120, "percent_of_heat": 2.7}, {"branch": 2, "at": "q = (1/7, 1/7, 0)", "equivalent_wavevectors": 4, "frequency_cm-1": 32, "speed_km_per_s": 3.2, "lifetime_ps": 200, "percent_of_heat": 2.6}, {"branch": 1, "at": "q = (1/7, 1/7, 0)", "equivalent_wavevectors": 4, "frequency_cm-1": 31, "speed_km_per_s": 3.3, "lifetime_ps": 190, "percent_of_heat": 2.5}, {"branch": 3, "at": "q = (0, 1/7, 1/5)", "equivalent_wavevectors": 4, "frequency_cm-1": 55, "speed_km_per_s": 5.7, "lifetime_ps": 62, "percent_of_heat": 2.5}], "heat_capacity_weighted_anharmonic_linewidth_percent_of_frequency": 0.53, "cubic_forces_at_classical_thermal_displacements_percent_of_harmonic": 17, "four_phonon_percent_of_heat_carrying_phonons_scattering": 4, "tunnelling_percent_of_conductivity": 1}, "ground_state": {"method": "r²SCAN", "program": "dft", "energy_above_hull_meV_per_atom": 10, "magnetic_order": "ferrimagnetic"}, "notes_on_the_results": {"notes": ["The conductivity would be 4% higher without four-phonon scattering, and 1% lower in the relaxation-time approximation.", "Our own correction for the longest sound waves, which phono3py's mesh samples poorly, gives 16% of the conductivity.", "By the fitted force constants, the lowest optical mode at Γ is 116 cm⁻¹, with 56% of its kinetic energy on Se and 27% on Cr (24% on Cr1); and the lowest mode of the waves that double the cell, at q = (1/2, 0, 1/2), is 68 cm⁻¹, moving the atoms mostly along b, with 38% of its kinetic energy on Se, 32% on Cr (24% on Cr2) and 22% on S (12% on S1). A mode can be low because its atoms are heavy, so these shares needn't show which atom is held most loosely.", "A separate calculation of its harmonic spectrum, by frozen waves, found no imaginary mode at its own wavevectors."]}, "run_times": {"this_property": ["Drawing of randomly displaced supercells: 3 s on 4 vCPUs (AMD EPYC).", "r²SCAN single point, 104 runs (spin-polarised): from 14 s (42 atoms, 9 k-points) to 3.2 min (56 atoms, 12 k-points) on 16 vCPUs, summing to 2.1 h.", "PBEsol+U single point, 14 runs (14 atoms, spin-polarised): from 12 s (3×3×3 k-mesh, light settings) to 1.7 min (48 k-points) on 4 vCPUs (Intel Xeon), summing to 12 min.", "PBEsol+U search for the lowest filling of the orbitals, 2 runs (14 atoms, 2×2×2 k-mesh, spin-polarised, light settings): 8 to 92 s each on 4 vCPUs (Intel Xeon).", "PBEsol+U relaxation (14 atoms, 72 k-points, spin-polarised, 5 steps): 13 s on 16 vCPUs (AMD EPYC).", "PBEsol+U single point with band energies, 2 runs (14 atoms, 144 k-points, spin-polarised): 21 s (bands at 26 k-points) and 53 s (bands at 99 k-points) on 16 vCPUs (Intel Xeon).", "PBEsol+U DFPT permittivity and Born charges with their ground state (14 atoms, 144 k-points, further k-points of its own for the field's response, spin-polarised): 8.3 min on 16 vCPUs (Intel Xeon).", "phono3py and FourPhonon, phonon Boltzmann transport with three-phonon scattering and randomly sampled four-phonon processes, after a fit of force constants to given forces (14 atoms, 490 three-phonon q-points): 4.5 min on 16 vCPUs (AMD EPYC).", "Together these used 38 vCPU-hours."]}}